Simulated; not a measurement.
{"material": "amorphous SiO₂/largely crystalline HfO₂ with an oxide layer of 50% Tb and 50% Zr", "family": "dipole layers between amorphous silica and largely crystalline hafnia", "design": {"dopant": "Zr", "codopant": "Tb", "share": 50}, "added_cations_1e14_per_cm2": {"Tb": 3.63, "Zr": 3.63}, "method": "Learned potentials made this structure. NEP89 quenched the two films, and PET-MAD relaxed them, and then, with every mass set to 25 u, melted the middle of the stack at 5000 K, held it at 3200 K for 4.5 ps, cooled it to 1400 K in 9 ps and then to 100 K, and relaxed it. r²SCAN in our DFT code at 500 eV (PAW, Γ point, dipole correction) then relaxed it for up to 12 steps, towards 0.12 eV/Å. Atoms tagged 0 stayed where the potentials put them, and those tagged 2 moved as one body. The undoped stacks' and crystalline oxides' values were calculated beforehand in our DFT code, with the same PAW files. A threshold shift is the vacuum step of a blank, which is the same stack with a layer of HfO₂, less this stack's. The learned potential is poor for open 4f shells, so it melted Y in place of Tb, and only the DFT relaxation tells the two apart. There Tb is trivalent, with its 4f electrons held in the core, so their levels are left out of the gap.", "check_against_measurements": "This method missed its check: for six elements, differences between mean shifts were 0.32 V off, where 0.25 was allowed and predicting no change gives 0.44. That supports a large change's direction, and not its size. The other quantities are unchecked. No measured shift was compared for Tb. No measured shift was compared for Zr.", "limits": "There is no silicon channel, gate metal or fixed charge, and the layer was put at the interface by hand. The potentials have no explicit long-range electrostatics. PET-MAD's energies favour large dipoles more than r²SCAN's do, so it probably exaggerates differences between layers. The slab's free faces can set its gap. The melt's height is fixed by an assumed volume for each oxide, which the added thickness mostly repeats.", "note": "This is one small glass. Its step scatters from glass to glass by 0.6 to 1.2 V, depending on the layer, so only the mean of many is a prediction. A state's shares are as our DFT code divides it among the atoms, and another division would give other shares.", "caution": "Some of these results are doubtful; see the notes after them.", "zero_of_the_shifts": "The blank only adds HfO₂ to HfO₂, which should shift nothing, yet its vacuum step lies 0.26 ± 0.05 V from that of the stack with no layer, for an unknown cause. So the zero of these shifts is unsure by about that much, and those from the blank were mostly more negative than the measured ones.", "threshold_shift_of_all_cells_V": {"mean": -0.348, "standard_error": 0.06, "cells": 125, "mean_from_the_stack_with_no_layer": -0.085}, "r2SCAN": {"vacuum_step_hafnia_less_silica_eV": -1.345, "slab_gap_eV": 4.302, "highest_filled_state_shares": {"O": 0.95, "Si": 0.0, "Hf": 0.04, "Zr": 0.0, "Tb": 0.0}, "lowest_empty_state_shares": {"O": 0.34, "Si": 0.01, "Hf": 0.03, "Zr": 0.54, "Tb": 0.07}, "threshold_shift_V": -0.561, "largest_force_left_eV_per_angstrom": 0.042, "dopants": {"Tb": {"effective_coordination_number": 5.67, "oxygen_bond_angstrom": 2.316, "share_of_its_oxygens_on_Si": 0.15, "share_of_its_oxygens_on_Hf": 0.75}, "Zr": {"effective_coordination_number": 4.91, "oxygen_bond_angstrom": 2.041, "share_of_its_oxygens_on_Si": 0.47, "share_of_its_oxygens_on_Hf": 0.27}}, "Si_O_Si_bridges": 42, "oxygens_on_one_Si": 12, "O_O_bonds": 0}, "structure_from_the_learned_potentials": {"cell_angstrom": [10.5, 10.5, 29.0], "elements": "O O O O O Si O Si O O O O Si O Si O Si O Si O O O O Si O Si Si Si O Si O O O Si O Si Si O Si Si O O Si O O Si O Si O O O O O O O Si Si O O O O Si O O O O O O Si O O Si O Hf O O O O Hf Hf O O Hf O O Hf O O Hf O Hf O O O O O Hf O Hf O O O O O O O Hf O O O Hf Hf Hf O O Hf O Hf Hf O O O Hf Hf Hf O O O O O O Hf Hf Hf O O Hf O O O O O O Hf O Zr O O O O Tb O O Zr Zr Zr Tb Tb O O Tb O O O O O", "tags": "0001011101010110011000000001011011100000001011011100110001011111101111011222212112112211212122221211222212212112211212122211112221121112111112121111111111111111111111", "positions_angstrom": [[1.98, 3.914, 7.852], [7.871, 2.614, 7.97], [5.545, 5.747, 6.474], [4.894, 7.909, 10.105], [4.013, 0.08, 5.893], [1.559, 4.074, 13.612], [3.456, 5.045, 10.238], [4.906, 7.758, 13.869], [9.98, 6.447, 5.092], [2.448, 4.238, 14.952], [4.756, 4.007, 8.241], [4.769, 2.911, 10.783], [0.583, 4.335, 8.581], [6.27, 1.018, 11.606], [3.63, 8.297, 11.037], [0.914, 9.46, 8.831], [7.845, 2.907, 6.354], [8.466, 3.572, 16.35], [2.049, 10.484, 9.433], [8.814, 4.104, 5.833], [8.344, 1.584, 5.519], [6.611, 7.559, 8.151], [1.002, 4.284, 5.438], [5.262, 9.753, 6.51], [1.362, 9.98, 6.317], [8.335, 0.04, 6.041], [10.143, 5.045, 5.932], [7.519, 0.215, 10.943], [5.351, 8.254, 5.886], [5.551, 2.336, 14.974], [5.028, 1.354, 16.123], [2.798, 0.661, 8.145], [8.438, 6.7, 16.589], [7.954, 6.616, 13.454], [1.874, 2.593, 13.027], [9.176, 7.733, 5.73], [5.084, 4.227, 6.672], [10.095, 8.07, 7.027], [2.203, 3.553, 6.264], [0.196, 9.522, 7.382], [6.27, 3.27, 6.104], [4.989, 9.603, 8.097], [5.663, 2.435, 12.063], [9.394, 0.018, 7.296], [8.488, 1.288, 10.138], [4.761, 4.24, 9.835], [2.123, 1.965, 5.959], [2.132, 5.628, 10.919], [6.96, 9.608, 9.884], [6.084, 5.101, 10.228], [6.756, 10.362, 6.381], [8.835, 9.25, 5.112], [2.408, 7.234, 10.972], [4.261, 8.436, 12.542], [10.26, 2.956, 8.754], [2.582, 0.539, 6.546], [6.294, 7.138, 6.603], [3.033, 9.703, 10.483], [7.734, 7.048, 5.922], [6.569, 7.543, 13.866], [8.447, 3.974, 10.235], [7.342, 4.714, 11.16], [6.862, 3.57, 12.242], [4.163, 6.381, 14.195], [1.308, 1.07, 10.35], [10.331, 5.324, 7.534], [1.91, 5.143, 12.434], [0.899, 5.142, 9.962], [8.758, 2.661, 9.312], [5.38, 3.924, 15.588], [3.7, 4.014, 5.855], [5.896, 8.682, 9.098], [6.956, 7.74, 18.463], [1.75, 7.374, 22.38], [5.248, 0.691, 23.908], [10.5, 1.004, 22.082], [5.247, 3.498, 23.846], [9.591, 1.43, 15.316], [8.751, 2.124, 22.376], [3.106, 8.759, 16.534], [8.247, 9.977, 12.17], [1.748, 0.691, 23.903], [3.502, 3.662, 19.768], [8.797, 7.698, 20.259], [5.252, 8.751, 23.854], [5.251, 7.375, 22.385], [5.494, 6.465, 16.598], [0.018, 5.225, 18.235], [3.501, 10.04, 23.48], [2.15, 6.876, 16.353], [0.002, 10.042, 23.478], [6.845, 2.429, 18.169], [3.5, 1.005, 22.088], [8.75, 5.938, 23.906], [5.245, 5.937, 23.908], [7.004, 8.783, 21.903], [3.58, 9.111, 19.822], [10.5, 6.257, 22.086], [5.242, 1.18, 18.226], [5.134, 7.662, 20.283], [1.748, 5.938, 23.901], [3.5, 6.258, 22.086], [1.746, 3.498, 23.841], [6.999, 6.259, 22.093], [1.696, 10.086, 19.663], [3.493, 3.528, 21.891], [10.497, 4.787, 23.47], [0.005, 7.752, 18.198], [10.5, 8.778, 21.9], [3.55, 2.403, 18.196], [10.468, 3.592, 19.718], [3.496, 4.788, 23.472], [5.249, 2.123, 22.379], [8.712, 2.408, 20.265], [7.04, 5.184, 18.317], [7.001, 10.041, 23.484], [5.249, 2.34, 20.206], [1.749, 2.123, 22.372], [7.13, 9.279, 19.71], [1.753, 8.749, 23.849], [8.749, 3.499, 23.844], [10.495, 3.529, 21.887], [1.736, 6.31, 18.563], [5.267, 6.366, 18.712], [0.011, 8.992, 19.83], [9.531, 1.778, 12.792], [6.998, 3.532, 21.893], [7.0, 1.009, 22.094], [8.752, 8.75, 23.858], [1.754, 2.347, 20.197], [4.689, 8.772, 15.17], [6.998, 4.788, 23.477], [7.052, 3.621, 19.811], [3.751, 5.346, 15.843], [3.657, 10.198, 17.889], [8.755, 0.692, 23.905], [8.826, 6.356, 18.676], [3.542, 7.732, 18.311], [3.527, 5.188, 18.003], [7.099, 2.014, 14.611], [1.38, 9.583, 16.387], [3.509, 8.781, 21.898], [7.822, 5.21, 14.309], [8.751, 7.377, 22.386], [7.871, 6.054, 11.913], [0.836, 1.175, 12.254], [9.21, 7.502, 13.9], [4.846, 2.33, 13.467], [5.209, 4.855, 20.0], [8.732, 9.458, 15.749], [8.608, 1.361, 17.327], [8.784, 4.872, 20.03], [1.812, 4.837, 19.92], [8.91, 3.089, 14.363], [9.149, 10.4, 13.931], [7.149, 5.01, 16.222], [1.798, 1.141, 18.134], [10.316, 7.851, 15.847], [0.496, 10.072, 13.391], [8.952, 10.147, 19.306], [6.854, 8.503, 16.35], [6.782, 10.255, 17.763], [0.008, 4.24, 14.01], [10.448, 2.251, 18.17], [5.298, 10.228, 19.86], [1.743, 7.572, 20.214]]}, "structure_after_r2SCAN": {"cell_angstrom": [10.5, 10.5, 29.0], "elements": "O O O O O Si O Si O O O O Si O Si O Si O Si O O O O Si O Si Si Si O Si O O O Si O Si Si O Si Si O O Si O O Si O Si O O O O O O O Si Si O O O O Si O O O O O O Si O O Si O Hf O O O O Hf Hf O O Hf O O Hf O O Hf O Hf O O O O O Hf O Hf O O O O O O O Hf O O O Hf Hf Hf O O Hf O Hf Hf O O O Hf Hf Hf O O O O O O Hf Hf Hf O O Hf O O O O O O Hf O Zr O O O O Tb O O Zr Zr Zr Tb Tb O O Tb O O O O O", "tags": "0001011101010110011000000001011011100000001011011100110001011111101111011222212112112211212122221211222212212112211212122211112221121112111112121111111111111111111111", "positions_angstrom": [[1.98, 3.914, 7.852], [7.871, 2.614, 7.97], [5.545, 5.747, 6.474], [4.834, 7.915, 10.058], [4.013, 0.08, 5.893], [1.553, 4.079, 13.507], [3.451, 5.17, 10.169], [4.899, 7.745, 13.736], [9.98, 6.447, 5.092], [2.411, 4.218, 14.867], [4.756, 4.007, 8.241], [4.692, 2.988, 10.756], [0.583, 4.335, 8.581], [6.225, 1.064, 11.441], [3.578, 8.336, 10.981], [0.914, 9.46, 8.831], [7.845, 2.907, 6.354], [8.454, 3.592, 16.179], [2.022, 10.512, 9.414], [8.814, 4.104, 5.833], [8.344, 1.584, 5.519], [6.611, 7.559, 8.151], [1.002, 4.284, 5.438], [5.262, 9.753, 6.51], [1.362, 9.98, 6.317], [8.335, 0.04, 6.041], [10.143, 5.045, 5.932], [7.492, 0.222, 10.881], [5.351, 8.254, 5.886], [5.555, 2.306, 14.852], [4.99, 1.318, 15.965], [2.798, 0.661, 8.145], [8.416, 6.712, 16.408], [7.945, 6.64, 13.312], [1.896, 2.613, 12.914], [9.176, 7.733, 5.73], [5.084, 4.227, 6.672], [10.095, 8.07, 7.027], [2.203, 3.553, 6.264], [0.196, 9.522, 7.382], [6.27, 3.27, 6.104], [4.989, 9.603, 8.097], [5.635, 2.46, 11.966], [9.394, 0.018, 7.296], [8.505, 1.256, 10.093], [4.729, 4.306, 9.809], [2.123, 1.965, 5.959], [2.113, 5.688, 10.873], [6.963, 9.576, 9.859], [6.075, 5.135, 10.177], [6.756, 10.362, 6.381], [8.835, 9.25, 5.112], [2.333, 7.302, 10.931], [4.219, 8.484, 12.472], [10.26, 2.956, 8.754], [2.582, 0.539, 6.546], [6.294, 7.138, 6.603], [2.998, 9.768, 10.49], [7.734, 7.048, 5.922], [6.557, 7.55, 13.708], [8.445, 3.958, 10.204], [7.334, 4.724, 11.084], [6.84, 3.586, 12.173], [4.178, 6.347, 14.014], [1.26, 1.126, 10.27], [10.331, 5.324, 7.534], [1.939, 5.189, 12.388], [0.879, 5.15, 9.957], [8.767, 2.642, 9.297], [5.379, 3.898, 15.434], [3.7, 4.014, 5.855], [5.881, 8.671, 9.086], [6.92, 7.734, 18.275], [1.709, 7.374, 22.163], [5.206, 0.691, 23.691], [10.458, 1.004, 21.864], [5.205, 3.498, 23.629], [9.63, 1.468, 15.175], [8.709, 2.124, 22.158], [3.087, 8.77, 16.359], [8.158, 10.0, 12.148], [1.706, 0.691, 23.686], [3.457, 3.653, 19.551], [8.764, 7.701, 20.049], [5.21, 8.751, 23.637], [5.21, 7.375, 22.167], [5.481, 6.446, 16.414], [-0.012, 5.219, 18.027], [3.459, 10.039, 23.262], [2.143, 6.894, 16.144], [-0.04, 10.041, 23.26], [6.798, 2.441, 17.95], [3.458, 1.005, 21.871], [8.709, 5.938, 23.688], [5.204, 5.937, 23.69], [6.962, 8.783, 21.686], [3.55, 9.117, 19.62], [10.458, 6.257, 21.868], [5.208, 1.18, 18.059], [5.101, 7.664, 20.074], [1.707, 5.937, 23.684], [3.458, 6.258, 21.868], [1.705, 3.498, 23.623], [6.958, 6.259, 21.875], [1.662, 10.078, 19.431], [3.452, 3.527, 21.673], [10.456, 4.787, 23.253], [-0.018, 7.74, 17.995], [10.458, 8.778, 21.682], [3.51, 2.395, 17.986], [10.442, 3.59, 19.499], [3.454, 4.788, 23.254], [5.207, 2.123, 22.162], [8.666, 2.399, 20.04], [7.01, 5.189, 18.137], [6.96, 10.041, 23.266], [5.208, 2.338, 19.989], [1.707, 2.123, 22.155], [7.096, 9.274, 19.516], [1.712, 8.749, 23.632], [8.707, 3.499, 23.627], [10.453, 3.529, 21.67], [1.701, 6.307, 18.361], [5.234, 6.36, 18.525], [-0.013, 8.991, 19.623], [9.551, 1.777, 12.668], [6.956, 3.532, 21.676], [6.958, 1.008, 21.877], [8.71, 8.75, 23.64], [1.719, 2.349, 19.979], [4.692, 8.745, 15.041], [6.956, 4.788, 23.259], [7.019, 3.617, 19.597], [3.75, 5.339, 15.676], [3.658, 10.184, 17.705], [8.713, 0.692, 23.688], [8.8, 6.356, 18.481], [3.503, 7.726, 18.114], [3.501, 5.182, 17.811], [7.109, 1.957, 14.513], [1.37, 9.618, 16.248], [3.467, 8.781, 21.681], [7.809, 5.23, 14.154], [8.71, 7.377, 22.168], [7.892, 6.077, 11.78], [0.86, 1.167, 12.187], [9.185, 7.54, 13.752], [4.836, 2.299, 13.365], [5.171, 4.853, 19.804], [8.746, 9.5, 15.659], [8.572, 1.322, 17.159], [8.755, 4.871, 19.826], [1.78, 4.844, 19.712], [8.903, 3.104, 14.221], [9.139, 10.426, 13.842], [7.126, 5.012, 16.057], [1.752, 1.124, 17.864], [10.331, 7.856, 15.668], [0.476, 10.053, 13.303], [8.929, 10.137, 19.091], [6.841, 8.51, 16.171], [6.743, 10.25, 17.603], [-0.006, 4.249, 13.864], [10.409, 2.264, 17.973], [5.265, 10.227, 19.695], [1.698, 7.568, 20.004]]}, "notes_on_the_results": {"known_limit": "Where our DFT code holds a lanthanide's 4f shell in the core, it uses pslibrary's PAW files with an added f projector. That projector was set by agreement with VASP, so a repeat in VASP isn't wholly independent. "}, "run_times": ["melt and quench of 2 cells with the learned potential PET-MAD, 64 runs (166 atoms): 2,493 to 5,575 s each on 4 vCPUs (AMD EPYC, Intel Xeon).", "r²SCAN relaxation in our DFT code, 127 runs (166 atoms): 112 to 939 s each on 16 vCPUs (AMD EPYC, Intel Xeon).", "HSE06 single point in our DFT code, 4 runs (166 atoms): 434 to 899 s each on 16 vCPUs (AMD EPYC, Intel Xeon)."]}